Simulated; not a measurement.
{"formula": "K2Zr(NH2)6", "space_group": "R-3c", "property": "lattice thermal conductivity", "of": {"temperature_K": 600}, "method": {"name": "the phonons' Boltzmann equation with three-phonon, four-phonon and isotope scattering, and wave-like tunnelling between branches, on forces from r²SCAN", "program": "The DFT code, phono3py 4.13 and FourPhonon 1.3, with our own scripts for the force constants", "known_error": "In our tests near 300 K, some in PBEsol, crystals that were too anharmonic for this method or had imaginary modes came out at 0.3 to 4 times the measured value."}, "notes": ["The crystal is taken as perfectly ordered, and any mixing of its elements on one kind of site, as in a solid solution, would usually lower the conductivity, and greatly if their masses differ widely.", "Wavevectors q are in the reciprocal axes of the conventional cell.", "The remaining notes are on the crystal's structure and ground state.", "The gap in r²SCAN is typically 20 to 30% too narrow, by our tests."], "caution": "Some of these results are doubtful; see the notes after them.", "values": {"conductivity_W_per_m_K": null}, "structure": {"cell": {"a": 6.521, "c": 32.473}, "sites": [["K", "12c", 0, 0, 0.1312], ["Zr", "6a", 0, 0, 0.25], ["N", "36f", 0.0198, 0.4677, 0.377], ["H", "36f", 0.0155, 0.2142, 0.0504], ["H", "36f", 0.0214, 0.4538, 0.6461]], "relaxed_in": "r²SCAN", "starting_structure": "a calculated one from the Materials Project"}, "ground_state": {"method": "r²SCAN", "program": "dft", "energy_above_hull_meV_per_atom": 0, "magnetic_order": "none"}, "notes_on_the_results": {"notes": ["The conductivity isn't settled, since in displacements as large as thermal motion's at 600 K the cubic forces are 30.2% of the harmonic ones, and we trust force constants of the lattice at rest only up to 30%. The fitted force constants give no imaginary phonon.", "Its phonons' widths are on average 91.6% of their frequencies, counting none as over 100%, where we trust this perturbation theory only up to 8%. Without four-phonon scattering, whose calculated rates are unsure once they are so high, the mean width would be 14.3%. The solution itself came to 4.78 W/(m K), as a mean over directions. That and the figures below may be far off, and count as no values. In our tests, crystals that were too anharmonic mostly came out at 0.4 to 0.9 times their measured conductivities, but CuI at 4 times. The force constants were fitted to the forces in 34 randomly displaced supercells, with Born charges found by perturbation theory with r²SCAN.", "By direction, the solution came to 4.85 W/(m K) in the plane of a and b, and 4.65 along c.", "The heat capacity is 3.02 MJ/(m³ K). In displacements as large as classical thermal motion's, the cubic forces are 30% of the harmonic ones. The strongest bonds set that figure, which says little of a loosely held atom. Over all the modes, most of which carry little heat, the phonons' widths are on average 91.6% of their frequencies, and would be 14.3% without four-phonon scattering. Four-phonon collisions make 91% of the scattering of those that carry the heat.", "Half of the heat is carried by phonons below 42 cm⁻¹, and nine tenths below 225, in a spectrum that reaches 3516 and whose widest gap runs from 1614 to 3429. Half is carried by free paths of over 0.15 nm, in modes that hold 0.75% of the heat capacity. Half is carried by phonons that are faster than 1.9 km/s, and half by those that live longer than 0.08 ps. These medians follow whichever modes still carry the heat, so more scattering can raise them.", "By frequency, in steps of 50 cm⁻¹ from zero, the shares of the heat are 60, 19, 8, 2, 3, 1, 0, 0 and 3%, with 5% above 450. By branch, counted from the lowest at each wavevector, the first 6 carry 20, 22, 10, 5, 5 and 1%, and the other 120 together 36%.", "These are the 8 modes with the largest shares of the heat on this mesh of 147 wavevectors, each with its number of equivalent wavevectors, its frequency, speed and lifetime, and their joint share: branch 3 at q = (1/7, 0, 0), ×6, 35 cm⁻¹, 3.8 km/s, 0.10 ps, 7.0%; branch 2 at q = (1/7, 1/7, 1), ×12, 41 cm⁻¹, 2.2 km/s, 0.14 ps, 5.3%; branch 2 at q = (0, 1/7, 1), ×6, 34 cm⁻¹, 2.5 km/s, 0.16 ps, 5.0%; branch 1 at q = (0, 1/7, 1), ×6, 28 cm⁻¹, 2.4 km/s, 0.16 ps, 4.7%; branch 5 at q = (0, 0, 1), a wave that triples the cell, ×2, 42 cm⁻¹, 3.4 km/s, 0.13 ps, 3.6%; branch 4 at q = (0, 1/7, 1), ×6, 47 cm⁻¹, 2.3 km/s, 0.11 ps, 3.0%; branch 1 at q = (1/7, 1/7, 1), ×12, 38 cm⁻¹, 2.1 km/s, 0.09 ps, 3.0%; branch 1 at q = (0, 0, 1), a wave that triples the cell, ×2, 20 cm⁻¹, 2.0 km/s, 0.28 ps, 2.8%. The modes nearest Γ also stand for the longer waves that the mesh misses, so their shares, and those of the lowest frequencies, depend on the mesh. The four-phonon rates are sampled at random, so the lifetime and share of a mode that is scattered mostly that way can be far off.", "It would be 4% higher without four-phonon scattering, the same with one isotope of each element, and the same by relaxation times. Tunnelling between modes gives 100% of it, or 4.8 W/(m K), which is left out of the shares of the heat above. In grains of 100 nm, whose walls scatter every phonon, it is 4.78 W/(m K), or 100% as much. That includes 4.8 W/(m K) of tunnelling, which was calculated again with the walls' scattering added to the modes' widths. Of the heat in those grains, tunnelling aside, half is carried below 42 cm⁻¹ and nine tenths below 226, and the lowest three branches carry 52%. With tunnelling, the conductivity within such a grain is 4.85 W/(m K) along a, 4.85 along b and 4.65 along c. Tunnelling isn't calculated again for the mean values without four-phonon scattering and with one isotope of each element, but is held at 4.8 W/(m K).", "By the fitted force constants, the lowest optical mode at Γ is 54 cm⁻¹, with 47% of its kinetic energy on K and 47% on N; and the lowest mode of the waves that double the cell, at q = (0, 0, 3/2), is 30 cm⁻¹, moving the atoms mostly perpendicular to c, with 35% of its kinetic energy on N, 33% on K and 26% on Zr. Under 40 cm⁻¹ the fit can be off by tens of cm⁻¹, and can hide a weak instability. A mode can be low because its atoms are heavy, so these shares needn't show which atom is held most loosely.", "At 600 K its phonons are strongly damped. Heat then also shifts their frequencies, which is left out, and can change the value by a third or more. The widths and the four-phonon share may be too high, and the conductivity too low, since the crystal has stiff bonds, with phonons up to 3516 cm⁻¹, and where such bonds swing, as in a molecular ion, this method can overstate four-phonon scattering. Hydrogen's zero-point motion is large, and its effect on the force constants is left out. In our test, r²SCAN gave LiH 1.5 times its measured conductivity, and NaH 3 times a pressed pellet's.", "A separate calculation of its harmonic spectrum, by frozen waves, found no imaginary mode at its own wavevectors."]}, "run_times": {"this_property": ["Drawing of randomly displaced supercells: 4 s on 4 vCPUs (AMD EPYC).", "r²SCAN single point, 38 runs: from 5 s (168 atoms, 2 k-points) to 25 s (210 atoms, 6 k-points) on 16 vCPUs, summing to 8.0 min.", "r²SCAN DFPT permittivity and Born charges with their ground state (42 atoms, 36 k-points, further k-points of its own for the field's response): 21 s on 16 vCPUs (AMD EPYC).", "phono3py and FourPhonon, phonon Boltzmann transport with three-phonon scattering and randomly sampled four-phonon processes, after a fit of force constants to given forces (42 atoms, 147 three-phonon q-points): 6.0 min on 16 vCPUs (Intel Xeon).", "Together these used 3.8 vCPU-hours."]}}